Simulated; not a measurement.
{"formula": "MnIn2Se2S2", "space_group": "C2", "property": "refractive index and optical absorption", "method": {"name": "r²SCAN+rVV10 by independent particles, moved to HSE06's gap, without excitons, local fields, phonons or spin–orbit coupling", "program": "dft", "known_error": "We have no test on magnets, and in our tests on 54 other crystals with direct gaps over 1.2 eV, it missed the refractive index measured below the gap by 3% on average."}, "notes": ["In a magnet one shift for all transitions is crude, and those within an ion's own shell, which colour many such crystals, are missing.", "Spin–orbit coupling, which is left out, may change the gap and this spectrum.", "The onsets share the error of HSE06's gap. In our tests on eight chalcogenides of divalent manganese, HSE06 missed the measured gap by 0.3 eV on average, and was about 1 eV too narrow in the one oxide.", "The remaining notes are on the crystal's structure and ground state.", "Without a U, the gap in r²SCAN+rVV10 of a compound with moments on an open d shell can be several times too narrow.", "r²SCAN+rVV10 can choose the wrong magnetic order, or give one to a crystal that really has none."], "structure": {"cell": {"a": 7.992, "b": 11.298, "c": 5.648, "beta": 134.29}, "sites": [["Mn", "2a", 0, 0, 0], ["In", "2a", 0, 0.5073, 0], ["In", "2b", 0, 0.2605, 0.5], ["Se", "4c", 0.2313, 0.6422, 0.5153], ["S", "4c", 0.2381, 0.8789, 0.9806]], "relaxed_in": "r²SCAN+rVV10", "starting_structure": "a calculated one from the Open Quantum Materials Database"}, "values": {"refractive_index_at_long_wavelengths": 2.45, "electronic_permittivity": 6.02, "refractive_index_at_589_nm": 2.67, "refractive_index_at_589_nm_by_polarisation": {"at 6° from b": 2.63, "nearly perpendicular to the ab plane": 2.66, "at 3° from a": 2.72}, "birefringence_at_long_wavelengths": 0.064, "birefringence_at_589_nm": 0.096, "abbe_number": null, "onset_of_direct_absorption_at_1_per_μm_eV": 2.39, "onset_above_band_gap_eV": 0.08, "onset_of_direct_absorption_at_10_per_μm_eV": 3.16, "direct_absorption_at_589_nm_per_μm": 0, "efficiency_of_an_ideal_solar_cell_0.5_μm_thick_by_direct_absorption_percent": 14.6}, "ground_state": {"method": "r²SCAN+rVV10", "program": "dft", "energy_above_hull_meV_per_atom": 37, "magnetic_order": "antiferromagnetic"}, "notes_on_the_results": {"notes": ["Every transition is moved up by 0.65 eV, which makes the least direct gap 2.30 eV, as in HSE06. That is also its band gap.", "The transition across r²SCAN+rVV10's least direct gap is allowed: its Kane energy 2|p|²/m is 1.70 eV, as a mean over polarisations. Another strong transition lies only 0.12 eV higher, and isn't counted.", "Some polarisation reaches 1 per μm at 2.32 eV, and at 2.46 eV all of them do, a spread of 0.14 eV. The first polarisation lies at 45° from a and the last at 33° from c, 89° apart.", "Up to 9 eV, the mean ε₂, smoothed by 0.1 eV, has a peak of 8.0 at 6.9 eV.", "The mean index rises by 0.2409 from 656 to 486 nm, for an Abbe number of 6.9, which doesn't count, since the crystal absorbs at or near those wavelengths.", "Sunlight (AM1.5G) offers 8.9 mA/cm² above the band gap of 2.30 eV, of which a film 500 nm thick on a mirror, with no reflection at its front, absorbs 7.9. With only the radiative loss of a perfect absorber with that gap, a film's efficiency would be 14.6%."]}, "run_times": {"this_property": ["HSE06 single point with band energies (14 atoms, 24 k-points, bands at 4 k-points, spin-polarised): 80 s on 16 vCPUs (AMD EPYC).", "r²SCAN+rVV10 single point with independent-particle optics (14 atoms, 120 k-points, 161 bands, k·p interpolation between the k-points, spin-polarised): 2.5 min on 16 vCPUs (AMD EPYC).", "r²SCAN+rVV10 single point with independent-particle optics (14 atoms, 120 k-points, 1 k-point for the optics, 36 empty bands, spin-polarised): 74 s on 16 vCPUs (AMD EPYC).", "Together these used 81 vCPU-minutes."]}}